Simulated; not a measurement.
{"series": "Binding of L, with a charge of 0, to give Cd(II) with 1 × L, at a net charge of +2", "what_changes": "the ligand L", "about": "These values are gathered from the members' own records, and the series may have further members that aren't given here. A pair of members is compared in the methods that have both. The methods disagree on it if two put it in opposite orders, each by more than any stated margin, and it's otherwise too close to tell if one is within that margin. Signs are counted likewise. A percentage is null where the mean size is within the margin. Agreement between methods doesn't show that they're right.", "quantities": [{"quantity": "log₁₀ K of binding, with 12 outer waters", "methods_and_checks": ["Single points in def2-TZVPD and SMD water, with any CCSD(T) in a local approximation (DLPNO) and near its basis limit, on B3LYP-D4's structures and vibrations of the lowest forms that a learned potential proposed, at 25 °C. Any CCSD(T) has ωB97M-V's outer waters. All methods share their arrangements, which scatter by about 6 kJ/mol a solute, so small differences between members may be chance. Against 553 binding constants that were measured, or follow from measured constants, ωB97M-V's values with 12 outer waters were 2.5 powers of ten off on average (50% of their mean size), with a mean error of +1.8. The other methods' average misses were: PBE0-D3(BJ) 3.3, r²SCAN-D4 2.9, CCSD(T) 2.5 (on 131). Between like-charged cases that differ only in the ion or the ligand, the 2741 changes were off by 67% of their measured mean size, and 92% of the 1754 of a power of ten or more had the right sign. Within one oxidation state, the 2708 changes were off by 67% of their measured mean size, and 92% of the 1736 of a power of ten or more had the right sign. The check of ωB97M-V, whose marks were 2 powers of ten, 50% and 85%, was missed."], "members": [{"member": "1,2,4-triazole, as C₂H₃N₃", "note": "[Cd(H₂O)₇]²⁺ + C₂H₃N₃ ⇌ [Cd(C₂H₃N₃)(H₂O)₅]²⁺ + 2 H₂O.", "ωB97M-V": 3.5, "PBE0-D3(BJ)": 5.1, "r²SCAN-D4": 3.7, "CCSD(T)": 4.7}, {"member": "benzotriazole, as C₆H₅N₃", "note": "[Cd(H₂O)₇]²⁺ + C₆H₅N₃ ⇌ [Cd(C₆H₅N₃)(H₂O)₅]²⁺ + 2 H₂O.", "ωB97M-V": 2.2, "PBE0-D3(BJ)": 4.0, "r²SCAN-D4": 2.4}, {"member": "ethanolamine, as C₂H₇NO", "note": "[Cd(H₂O)₇]²⁺ + C₂H₇NO ⇌ [Cd(C₂H₇NO)(H₂O)₄]²⁺ + 3 H₂O.", "ωB97M-V": 4.7, "PBE0-D3(BJ)": 7.9, "r²SCAN-D4": 4.8, "CCSD(T)": 6.0}, {"member": "ethylenediamine, as C₂H₈N₂", "note": "[Cd(H₂O)₇]²⁺ + C₂H₈N₂ ⇌ [Cd(C₂H₈N₂)(H₂O)₄]²⁺ + 3 H₂O. Its record lists a doubt.", "ωB97M-V": 8.7, "PBE0-D3(BJ)": 11.5, "r²SCAN-D4": 7.9, "CCSD(T)": 9.9}, {"member": "hydroxylamine, as NH₂OH", "note": "[Cd(H₂O)₇]²⁺ + NH₂OH ⇌ [Cd(NH₂OH)(H₂O)₅]²⁺ + 2 H₂O.", "ωB97M-V": 2.3, "PBE0-D3(BJ)": 4.9, "r²SCAN-D4": 3.1, "CCSD(T)": 3.1}, {"member": "imidazole, as C₃H₄N₂", "note": "[Cd(H₂O)₇]²⁺ + C₃H₄N₂ ⇌ [Cd(C₃H₄N₂)(H₂O)₅]²⁺ + 2 H₂O.", "ωB97M-V": 4.4, "PBE0-D3(BJ)": 7.1, "r²SCAN-D4": 4.8, "CCSD(T)": 5.5}, {"member": "pyrazole, as C₃H₄N₂", "note": "[Cd(H₂O)₇]²⁺ + C₃H₄N₂ ⇌ [Cd(C₃H₄N₂)(H₂O)₅]²⁺ + 2 H₂O.", "ωB97M-V": 3.2, "PBE0-D3(BJ)": 5.5, "r²SCAN-D4": 3.4, "CCSD(T)": 4.1}], "agreement": {"margin": 0.5, "all methods": {"on_each_member's_sign": {"agree": 7, "disagree": 0}, "on_each_pair's_order": {"agree": 16, "disagree": 0, "too_close_to_tell": 5}}, "PBE0-D3(BJ) against ωB97M-V": {"on_each_member's_sign": {"agree": 7, "disagree": 0}, "on_each_pair's_order": {"agree": 17, "disagree": 0, "too_close_to_tell": 4}, "mean_difference": 2.43, "mean_absolute_difference_as_percent_of_the_mean_size": 58.6, "mean_absolute_difference_in_changes_between_members_as_percent_of_their_mean_size": 28.2}, "r²SCAN-D4 against ωB97M-V": {"on_each_member's_sign": {"agree": 7, "disagree": 0}, "on_each_pair's_order": {"agree": 17, "disagree": 0, "too_close_to_tell": 4}, "mean_difference": 0.157, "mean_absolute_difference_as_percent_of_the_mean_size": 9.3, "mean_absolute_difference_in_changes_between_members_as_percent_of_their_mean_size": 21.2}, "CCSD(T) against ωB97M-V": {"on_each_member's_sign": {"agree": 6, "disagree": 0}, "on_each_pair's_order": {"agree": 13, "disagree": 0, "too_close_to_tell": 2}, "mean_difference": 1.08, "mean_absolute_difference_as_percent_of_the_mean_size": 24.3, "mean_absolute_difference_in_changes_between_members_as_percent_of_their_mean_size": 9.4}}}, {"quantity": "log₁₀ K of binding, with no outer waters", "methods_and_checks": ["Single points in def2-TZVPD and SMD water, with any CCSD(T) in a local approximation (DLPNO) and near its basis limit, on B3LYP-D4's structures and vibrations of the lowest forms that a learned potential proposed, at 25 °C. Each species' form was chosen by ωB97M-V, allowing for outer waters, and so needn't be its lowest without them, or in another method. Against 553 binding constants that were measured, or follow from measured constants, ωB97M-V's values with no outer waters were 9.3 powers of ten off on average (185% of their mean size), with a mean error of +9.3. The other methods' average misses were: PBE0-D3(BJ) 10.0, r²SCAN-D4 10.1, LC-ωPBE-D3(BJ) 10.4, CCSD(T) 9.1 (on 188). Between like-charged cases that differ only in the ion or the ligand, the 2741 changes were off by 121% of their measured mean size, and 93% of the 1754 of a power of ten or more had the right sign. Within one oxidation state, the 2708 changes were off by 120% of their measured mean size, and 93% of the 1736 of a power of ten or more had the right sign. The check of ωB97M-V, whose marks were 2 powers of ten, 50% and 85%, was missed."], "members": [{"member": "1,2,4-triazole, as C₂H₃N₃", "note": "[Cd(H₂O)₇]²⁺ + C₂H₃N₃ ⇌ [Cd(C₂H₃N₃)(H₂O)₅]²⁺ + 2 H₂O.", "ωB97M-V": 1.8, "PBE0-D3(BJ)": 3.2, "r²SCAN-D4": 1.0, "LC-ωPBE-D3(BJ)": 4.0, "CCSD(T)": 3.0}, {"member": "benzotriazole, as C₆H₅N₃", "note": "[Cd(H₂O)₇]²⁺ + C₆H₅N₃ ⇌ [Cd(C₆H₅N₃)(H₂O)₅]²⁺ + 2 H₂O.", "ωB97M-V": 0.7, "PBE0-D3(BJ)": 2.4, "r²SCAN-D4": 0.1, "LC-ωPBE-D3(BJ)": 2.8}, {"member": "ethanolamine, as C₂H₇NO", "note": "[Cd(H₂O)₇]²⁺ + C₂H₇NO ⇌ [Cd(C₂H₇NO)(H₂O)₄]²⁺ + 3 H₂O.", "ωB97M-V": 7.1, "PBE0-D3(BJ)": 8.6, "r²SCAN-D4": 6.3, "LC-ωPBE-D3(BJ)": 9.6, "CCSD(T)": 8.4}, {"member": "ethylenediamine, as C₂H₈N₂", "note": "[Cd(H₂O)₇]²⁺ + C₂H₈N₂ ⇌ [Cd(C₂H₈N₂)(H₂O)₄]²⁺ + 3 H₂O. Its record lists a doubt.", "ωB97M-V": 11.8, "PBE0-D3(BJ)": 14.0, "r²SCAN-D4": 11.2, "LC-ωPBE-D3(BJ)": 15.0, "CCSD(T)": 13.1}, {"member": "hydroxylamine, as NH₂OH", "note": "[Cd(H₂O)₇]²⁺ + NH₂OH ⇌ [Cd(NH₂OH)(H₂O)₅]²⁺ + 2 H₂O.", "ωB97M-V": 2.2, "PBE0-D3(BJ)": 3.8, "r²SCAN-D4": 1.8, "LC-ωPBE-D3(BJ)": 3.9, "CCSD(T)": 2.9}, {"member": "imidazole, as C₃H₄N₂", "note": "[Cd(H₂O)₇]²⁺ + C₃H₄N₂ ⇌ [Cd(C₃H₄N₂)(H₂O)₅]²⁺ + 2 H₂O.", "ωB97M-V": 4.7, "PBE0-D3(BJ)": 6.2, "r²SCAN-D4": 4.0, "LC-ωPBE-D3(BJ)": 7.0, "CCSD(T)": 5.8}, {"member": "pyrazole, as C₃H₄N₂", "note": "[Cd(H₂O)₇]²⁺ + C₃H₄N₂ ⇌ [Cd(C₃H₄N₂)(H₂O)₅]²⁺ + 2 H₂O.", "ωB97M-V": 2.3, "PBE0-D3(BJ)": 3.8, "r²SCAN-D4": 1.6, "LC-ωPBE-D3(BJ)": 4.4, "CCSD(T)": 3.2}], "agreement": {"margin": 0.5, "all methods": {"on_each_member's_sign": {"agree": 6, "disagree": 0, "too_close_to_tell": 1}, "on_each_pair's_order": {"agree": 18, "disagree": 0, "too_close_to_tell": 3}}, "PBE0-D3(BJ) against ωB97M-V": {"on_each_member's_sign": {"agree": 7, "disagree": 0}, "on_each_pair's_order": {"agree": 18, "disagree": 0, "too_close_to_tell": 3}, "mean_difference": 1.63, "mean_absolute_difference_as_percent_of_the_mean_size": 37.3, "mean_absolute_difference_in_changes_between_members_as_percent_of_their_mean_size": 6.2}, "r²SCAN-D4 against ωB97M-V": {"on_each_member's_sign": {"agree": 6, "disagree": 0, "too_close_to_tell": 1}, "on_each_pair's_order": {"agree": 18, "disagree": 0, "too_close_to_tell": 3}, "mean_difference": -0.657, "mean_absolute_difference_as_percent_of_the_mean_size": 15.0, "mean_absolute_difference_in_changes_between_members_as_percent_of_their_mean_size": 3.7}, "LC-ωPBE-D3(BJ) against ωB97M-V": {"on_each_member's_sign": {"agree": 7, "disagree": 0}, "on_each_pair's_order": {"agree": 18, "disagree": 0, "too_close_to_tell": 3}, "mean_difference": 2.3, "mean_absolute_difference_as_percent_of_the_mean_size": 52.6, "mean_absolute_difference_in_changes_between_members_as_percent_of_their_mean_size": 11.9}, "CCSD(T) against ωB97M-V": {"on_each_member's_sign": {"agree": 6, "disagree": 0}, "on_each_pair's_order": {"agree": 12, "disagree": 0, "too_close_to_tell": 3}, "mean_difference": 1.08, "mean_absolute_difference_as_percent_of_the_mean_size": 21.7, "mean_absolute_difference_in_changes_between_members_as_percent_of_their_mean_size": 6.4}}}, {"quantity": "the product's shortest bond from the centre to that ligand, in Å", "methods_and_checks": ["B3LYP-D4 in C-PCM water, with no outer waters. Each species' form was chosen by ωB97M-V, allowing for outer waters, and so needn't be its lowest without them, or in another method."], "members": [{"member": "1,2,4-triazole, as C₂H₃N₃", "note": "In [Cd(C₂H₃N₃)(H₂O)₅]²⁺.", "B3LYP-D4": 2.265}, {"member": "benzotriazole, as C₆H₅N₃", "note": "In [Cd(C₆H₅N₃)(H₂O)₅]²⁺.", "B3LYP-D4": 2.292}, {"member": "ethanolamine, as C₂H₇NO", "note": "In [Cd(C₂H₇NO)(H₂O)₄]²⁺.", "B3LYP-D4": 2.284}, {"member": "ethylenediamine, as C₂H₈N₂", "note": "In [Cd(C₂H₈N₂)(H₂O)₄]²⁺.", "B3LYP-D4": 2.328}, {"member": "hydroxylamine, as NH₂OH", "note": "In [Cd(NH₂OH)(H₂O)₅]²⁺.", "B3LYP-D4": 2.337}, {"member": "imidazole, as C₃H₄N₂", "note": "In [Cd(C₃H₄N₂)(H₂O)₅]²⁺.", "B3LYP-D4": 2.234}, {"member": "pyrazole, as C₃H₄N₂", "note": "In [Cd(C₃H₄N₂)(H₂O)₅]²⁺.", "B3LYP-D4": 2.259}]}]}